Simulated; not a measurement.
{"formula": "TiNi5Sb", "space_group": "P4/mmm", "property": "Mössbauer parameters", "of": {"nucleus": "121Sb"}, "method": {"name": "r²SCAN", "program": "dft", "known_error": "In our tests its isomer shifts missed 16 measured ones by 0.5 mm/s on average, and its quadrupole couplings missed 83 measured ones of various elements, three of them Sb's, by 10% in the median."}, "notes": ["The parameters are for atoms at rest. Velocities are for the γ ray of 37.13 keV. The coupling is eQVzz, for the ground level's tabulated quadrupole moment Q of −543 mb (Stone, IAEA, INDC(NDS)-0833, 2021).", "The isomer shift is against InSb, from the density at the nucleus by a straight line that is fitted to the measured shifts of 16 sites. In our tests that line put InSb itself at +0.47 mm/s, and not at zero. How well it ranks similar crystals hasn't been tested.", "Spin–orbit coupling is left out, which can move the gradients at and beside Sb. In our tests it moved some heavy elements' by next to nothing, and Bi's in Bi₂Se₃ by over half."], "values": {"sites": {"Sb": {"isomer_shift_mm_per_s": 1.46, "quadrupole_coupling_mm_per_s": 1.96, "Vzz_1e21_V_per_m2": -4.48, "asymmetry": 0, "Vzz_axis": "along c"}}}, "structure": {"cell": {"a": 3.592, "c": 7.189}, "sites": [["Ti", "1a", 0, 0, 0], ["Ni", "1c", 0.5, 0.5, 0], ["Ni", "4i", 0, 0.5, 0.2452], ["Sb", "1d", 0.5, 0.5, 0.5]], "relaxed_in": "r²SCAN", "starting_structure": "a guess, made by putting other elements into a known structure and scaling its cell"}, "ground_state": {"method": "r²SCAN", "program": "dft", "energy_above_hull_meV_per_atom": 99, "magnetic_order": "none"}, "notes_on_the_results": {"notes": ["By Löwdin's projections, Sb's valence shell holds 1.68 s and 3.70 p electrons, of which the p orbital along the axis of Vzz holds 1.24 electrons, and the two across it 1.23 each on average. These counts move charge from anions to cations, so they compare only between sites with like neighbours, and to about 0.03 electron. In our tests an imbalance of under 0.2 electron followed the gradient poorly. In a few test crystals an s electron was worth about −19 mm/s of shift, and a p electron +1."]}, "run_times": {"this_property": ["r²SCAN single point with electric field gradients (7 atoms, 4,096 k-points): 27 s on 16 vCPUs (AMD EPYC).", "r²SCAN single point with electric field gradients (7 atoms, 1,944 k-points): 30 s on 4 vCPUs (AMD EPYC).", "r²SCAN single point (7 atoms, 968 k-points): 23 s on 4 vCPUs (AMD EPYC).", "Together these used 11 vCPU-minutes."]}}